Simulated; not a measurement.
{"material": "amorphous Si₇₉B₂₁ oxide", "nominal_atomic_percent": {"B": 7.25, "O": 65.46, "Si": 27.29}, "how_its_cells_were_made": "The learned potential PET-MAD-S 1.6 cooled 6 melts of about 100 atoms (starting temperature 4300 to 4500 K) at 120 K/ps, with its pressure corrected to DFT's, to 45% of their starting temperature, and then to 300 K in a few ps. VASP, in r²SCAN+rVV10 without spin, then relaxed each glass's atoms and volume at 0 K. Springs kept the hot anions from pairing. So fast a quench leaves more disorder than a real glass has, and the composition may really crystallise or unmix.", "caution": "Some of these results are doubtful; see the notes after them.", "cells": 6, "density": {"method": "The volume that VASP's r²SCAN+rVV10 gave after the learned potential's quench.", "known_error": "It was 4% from the measured density (root mean square) in 45 oxide glasses and dense films.", "caution": "Some of these results are doubtful; see the notes after them.", "g_per_cm3": 2.19, "notes_on_the_results": {"caution": ["In cell 1, 10% of the volume lies over 2.2 Å from any atom, where another cell of this glass has 3%. Such holes can put the density, the conductivity and the dielectric constants far under a dense film's."]}}, "thermal_conductivity": {"method": "Calculated by the harmonic theory of Allen and Feldman, in r²SCAN+rVV10 without spin, by our plane-wave PAW DFT code. That relaxed each cell's atoms again at its volume, to 0.003 eV/Å, and found its force constants by perturbation theory, at 500 eV and Γ. They were interpolated to 4×4×4 wavevectors, with the long-ranged forces of the Born charges. A mode's diffusivity sums its couplings to the others by the heat flux, and we gave that sum's delta function a Gaussian's standard deviation of 1.6 to 1.7 meV, which is four spacings of the lower half of the modes. The modes have Bose–Einstein statistics, and the structure is frozen at every temperature. Anharmonicity, the long free paths of sound waves, any electrons' heat and a film's interfaces are left out.", "known_error": "It usually reads low, and it failed its check on films. For about 55 bulk oxide glasses at room temperature, it gave a median 0.8 of the measured value, and 0.65 to 1.1 for eight in ten. About a quarter of those were measured as diffusivities, which we multiplied by our own heat capacities. For 19 oxide and nitride films the median was 0.8 too, but that range was 0.5 to 1.6, and it predicted the changes between one laboratory's films no better than assuming none. In–Zn and In–Ga–Zn oxides read 0.45 to 0.75, and no oxide of Hf or Zr could be checked. Other temperatures are nearly unchecked, and the cold values can be much lower still, as Si₃N₄'s was at 100 K.", "numerical_tests": "In tests on three to fourteen oxide cells each, other k-points, a higher cutoff or HSE06 moved the value at 300 K by under 2%. Twice the atoms moved Al₂O₃'s by 2%, and SiO₂'s by −1 ± 8%. VASP's force constants, with our own sum, agreed within 3% in two cells.", "at_300_k_w_per_m_k": 0.833, "its_standard_error_over_the_cells": 0.01, "by_cell_at_300_k_w_per_m_k": {"1": 0.831, "2": 0.79, "3": 0.837, "4": 0.852, "5": 0.824, "6": 0.863}, "thermal_diffusivity_at_300_k_mm2_per_s": 0.503, "by_temperature_w_per_m_k": {"100 K": 0.412, "150 K": 0.571, "200 K": 0.685, "250 K": 0.769, "300 K": 0.833, "400 K": 0.923, "500 K": 0.981, "600 K": 1.02}}, "minimum_thermal_conductivity": {"method": "Cahill and Pohl's formula, for comparison, with the speeds of sound from Voigt's averages of VASP's r²SCAN+rVV10 elastic constants. For those a learned potential proposed how the ions follow a strain.", "known_error": "For about 75 oxides and nitrides, the value at 300 K was a median 1.0 times the measured one, and 0.7 to 1.6 for eight in ten. Such cells' Young's moduli average about a fifth under the measured ones, so the speeds are probably a tenth low.", "longitudinal_and_transverse_speeds_km_per_s": [5.18, 3.16], "at_300_k_w_per_m_k": 0.97, "at_high_temperature_w_per_m_k": 1.1}, "thermodynamics": {"method": "Our harmonic sums over the same r²SCAN+rVV10 modes of our DFT code, at constant volume.", "known_error": "They weren't checked against measurements. They leave out anharmonicity, expansion, the glass transition and the configurational entropy.", "heat_capacity_j_per_g_k": {"100 K": 0.272, "150 K": 0.422, "200 K": 0.55, "250 K": 0.66, "300 K": 0.755, "400 K": 0.903, "500 K": 1.01, "600 K": 1.08}, "vibrational_entropy_at_300_k_j_per_k_and_mole_of_atoms": 13.8, "zero_point_energy_mev_per_atom": 110.0}, "vibrations": {"method": "Our sums over the same harmonic r²SCAN+rVV10 modes and Allen–Feldman diffusivities of our DFT code, with the cells pooled. A participation ratio is 1 where all atoms share a mode's energy equally.", "known_error": "They weren't checked against measurements. In four cells of various glasses, VASP's wavenumbers agreed within about 5 cm⁻¹ (root mean square). So small a cell describes the lowest band poorly, and overstates a localised mode's participation ratio.", "columns": ["per cent of the modes", "their mean diffusivity in mm²/s", "per cent of the conductivity at 300 K", "their mean participation ratio at Γ", "per cent of the infrared intensity at Γ, by the Born charges of every cell"], "by_wavenumber_per_cm": {"0 to 100": [6.6, 0.85, 19.3, 0.44, 0.0], "100 to 200": [10.9, 0.717, 26.0, 0.47, 0.1], "200 to 300": [10.7, 0.584, 19.4, 0.46, 0.5], "300 to 400": [11.9, 0.459, 15.1, 0.47, 2.9], "400 to 500": [11.3, 0.322, 8.8, 0.43, 7.9], "500 to 600": [5.1, 0.258, 2.7, 0.39, 3.1], "600 to 700": [6.1, 0.321, 3.2, 0.29, 2.7], "700 to 800": [5.7, 0.343, 2.6, 0.31, 2.9], "800 to 900": [6.6, 0.161, 1.1, 0.22, 5.8], "900 to 1000": [4.5, 0.068, 0.2, 0.12, 7.9], "1000 to 1100": [7.1, 0.163, 0.7, 0.17, 33.4], "1100 to 1200": [6.8, 0.237, 0.7, 0.2, 13.1], "1200 to 1300": [2.2, 0.18, 0.1, 0.12, 4.1], "1300 to 1400": [2.5, 0.188, 0.1, 0.08, 10.0], "1400 to 1500": [1.6, 0.19, 0.1, 0.06, 4.6], "1500 to 1600": [0.1, 0.173, 0.0, 0.04, 0.3], "2000 to 2100": [0.2, 0.007, 0.0, 0.02, 0.6]}}, "dielectric_response": {"method": "Perturbation theory in r²SCAN+rVV10 by our DFT code, on a shifted 2×2×2 mesh, with the ions' part from the harmonic modes at Γ. One soft mode can dominate that part in a cell, so these are medians over every cell.", "known_error": "These weren't themselves checked against measurements. In 356 oxide cells both constants were a median 2% above those of a method in VASP, whose static constant erred by about 25% against measured oxides. That one was 1.6 to 1.8 times too high for five of nine films with much La or Zr, and only 0.4 to 0.6 of the four highest measured constants, those of Nb₂O₅, SrTa₂O₆, LaLuO₃ and a bismuth borate.", "electronic_dielectric_constant": 2.15, "static_dielectric_constant": 3.72, "mean_born_charges_e": {"B": 2.2, "O": -1.58, "Si": 3.21}}, "notes_on_the_results": {"caution": ["In these cells, as last relaxed in r²SCAN+rVV10 by our DFT code, boron has only two neighbours within 2 Å at 3 of 44 sites. The learned potential's fast quench often leaves such atoms, which a real glass needn't have. In r²SCAN+rVV10, cells with them typically have a harmonic mode at 1,800 to 2,100 cm⁻¹, which cells without them lack."]}, "run_times": ["r²SCAN+rVV10 relaxation, perturbation theory with a field and Allen–Feldman sums in our DFT code, 6 runs (96 to 104 atoms): 338 to 668 s each on 16 vCPUs (AMD EPYC)."]}